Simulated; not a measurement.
{"formula": "C20H30Cl2MnN8O4", "space_group": "P-1", "property": "orbital make-up of the electronic states", "method": {"name": "r²SCAN+rVV10, with Löwdin's projections of the states", "program": "our DFT code", "known_error": "In our tests on 61 crystals, our DFT code and VASP agreed within 0.05 eV on a centre and 1 point on a share nine times in ten, but another choice of orbitals often changes a share by 10 to 60% of itself, and typically moves a centre by 0.1 eV, or by 0.3 for an early metal's d and 0.7 for a metal's p."}, "notes": ["Our DFT code projects the states on free atoms' orbitals, made orthogonal by Löwdin's method, and our own script averages over energy, so counts and shares are approximate.", "A shell's centre is the mean energy of the middle 80% of its filled states, over all its element's atoms, and its marks are the means around their 10% and 90% points. Its count includes its share of the bonds, so a formally empty shell has one too.", "Energies are from the valence-band top, and states are counted down to −12 eV. A shell may have gaps between its marks, so its centre is a mean and needn't be a level. Weight in a distant band can pull a mark far out, and the centre too.", "The shares of the highest filled and the lowest empty state are means over any states that are degenerate with them. Those within 0.3 eV can differ, since a flatter band nearby can outweigh that state.", "The rest of the states lies in shells that aren't named, such as most elements' outer s, or in no orbital, as between the atoms. Most metals' empty p shells aren't projected on, so their neighbours' counts and shares take in part of that weight.", "The remaining notes are on the crystal's structure and ground state.", "Without a U, the gap in r²SCAN+rVV10 of a compound with moments on an open d shell can be several times too narrow.", "r²SCAN+rVV10 can choose the wrong magnetic order, or give one to a crystal that really has none."], "caution": "Some of these results are doubtful; see the notes after them.", "structure": {"cell": {"a": 7.409, "b": 8.881, "c": 9.701, "alpha": 75.44, "beta": 86.16, "gamma": 86.64}, "sites": [["Mn", "1a", 0, 0, 0], ["C", "2i", 0.0151, 0.672, 0.7302], ["C", "2i", 0.0653, 0.4849, 0.1985], ["C", "2i", 0.1212, 0.2186, 0.3595], ["C", "2i", 0.2042, 0.6581, 0.6533], ["C", "2i", 0.237, 0.5153, 0.5956], ["C", "2i", 0.2411, 0.7204, 0.8718], ["C", "2i", 0.2541, 0.8046, 0.5384], ["C", "2i", 0.3331, 0.7676, 0.9778], ["C", "2i", 0.3737, 0.889, 0.1388], ["C", "2i", 0.4911, 0.2681, 0.9818], ["O", "2i", 0.0603, 0.2031, 0.0771], ["O", "2i", 0.492, 0.6117, 0.7678], ["N", "2i", 0.0644, 0.7402, 0.8487], ["N", "2i", 0.2508, 0.8667, 0.0548], ["N", "2i", 0.3253, 0.651, 0.7733], ["N", "2i", 0.47, 0.1909, 0.8799], ["H", "2i", 0.031, 0.4349, 0.867], ["H", "2i", 0.0757, 0.0998, 0.3899], ["H", "2i", 0.1089, 0.5406, 0.278], ["H", "2i", 0.1398, 0.2559, 0.4564], ["H", "2i", 0.1517, 0.5267, 0.5058], ["H", "2i", 0.1847, 0.4654, 0.1323], ["H", "2i", 0.1701, 0.8178, 0.4475], ["H", "2i", 0.2071, 0.4072, 0.6738], ["H", "2i", 0.2515, 0.2216, 0.2999], ["H", "2i", 0.2358, 0.9087, 0.5792], ["H", "2i", 0.3776, 0.5091, 0.5562], ["H", "2i", 0.3548, 0.9634, 0.2115], ["H", "2i", 0.3514, 0.1822, 0.8321], ["H", "2i", 0.396, 0.7913, 0.5033], ["H", "2i", 0.3842, 0.3385, 0.0177], ["Cl", "2i", 0.1296, 0.113, 0.7499]], "relaxed_in": "r²SCAN+rVV10", "starting_structure": "a measured one from the Crystallography Open Database"}, "values": {"filled_shells": {"Mn 3d": {"electrons_per_atom": 5.2, "centre_eV": -2.13, "lower_mark_eV": -4.4, "upper_mark_eV": -0.1}, "C 2p": {"electrons_per_atom": 2.7, "centre_eV": -6.33, "lower_mark_eV": -9.8, "upper_mark_eV": -3.4}, "O 2p": {"electrons_per_atom": 4.5, "centre_eV": -4.83, "lower_mark_eV": -9.2, "upper_mark_eV": -1.8}, "N 2p": {"electrons_per_atom": 2.9, "centre_eV": -7.0, "lower_mark_eV": -11.1, "upper_mark_eV": -2.9}, "H 1s": {"electrons_per_atom": 0.6, "centre_eV": -6.38, "lower_mark_eV": -10.0, "upper_mark_eV": -4.7}, "Cl 3p": {"electrons_per_atom": 5.7, "centre_eV": -2.73, "lower_mark_eV": -3.9, "upper_mark_eV": -2.1}}, "shares_within_0.3_eV_of_the_valence_band_top_percent": {"Mn 3d": 50, "N 2p": 14, "O 2p": 14, "Cl 3p": 12, "C 2p": 3, "the rest": 6}, "shares_within_0.3_eV_of_the_conduction_band_bottom_percent": {"O 2p": 46, "N 2p": 43, "C 2p": 6, "Mn 3d": 1, "H 1s": 1, "the rest": 3}, "shares_of_the_highest_filled_state_percent": {"Mn 3d": 53, "N 2p": 17, "O 2p": 12, "Cl 3p": 6, "C 2p": 4, "H 1s": 1, "the rest": 7}, "shares_of_the_lowest_empty_state_percent": {"O 2p": 44, "N 2p": 43, "C 2p": 6, "Mn 3d": 3, "H 1s": 1, "the rest": 3}}, "ground_state": {"method": "r²SCAN+rVV10", "program": "our DFT code", "energy_above_hull_meV_per_atom": 276, "magnetic_order": "antiferromagnetic"}, "notes_on_the_results": {"notes": ["What a shell has below the lowest energy that is counted, as in the 2s bands of N, O and F, is left out, so its count can be short. That limit may run through a band here, so the marks and centres of N 2p may depend on it.", "The remaining notes are on the crystal's structure and ground state.", "The spins lie 7.4 Å or more apart and hardly couple, so they would be paramagnetic at all but the lowest temperatures."]}, "run_times": {"this_property": ["Our DFT code, r²SCAN+rVV10 single point with density of states (130 atoms, 3×3×3 k-mesh, 180-point k-mesh for the density of states, spin-polarised): 18 min on 16 vCPUs (AMD EPYC)."]}}